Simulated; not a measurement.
{"material": "amorphous Si₅₆Al₁₇Ge₁₆Zr₁₁ oxide", "nominal_atomic_percent": {"Al": 5.83, "Ge": 5.49, "O": 65.69, "Si": 19.21, "Zr": 3.77}, "how_its_cells_were_made": "The learned potential PET-MAD-S 1.6 cooled 6 melts of about 100 atoms (starting temperature 3600 to 4300 K) at 79 to 94 K/ps, with its pressure corrected to DFT's, to 45% of their starting temperature, and then to 300 K in a few ps. VASP, in r²SCAN+rVV10 without spin, then relaxed each glass's atoms and volume at 0 K. Springs kept the hot anions from pairing. So fast a quench leaves more disorder than a real glass has, and the composition may really crystallise or unmix.", "cell": "Number 4 of 6. One cell's values scatter about the glass's.", "atoms_in_the_cell": {"Al": 6, "Ge": 6, "O": 67, "Si": 19, "Zr": 4}, "structure": {"method": "A learned potential's quench, last relaxed in r²SCAN+rVV10 by our DFT code.", "cubic_cell_side_angstrom": 11.108, "positions_angstrom": {"Al": [[7.66, 10.41, 2.21], [7.61, 8.71, 0.18], [8.53, 9.29, 6.89], [4.75, 3.41, 4.23], [0.97, 10.32, 4.15], [0.66, 4.66, 1.5]], "Ge": [[3.29, 6.4, 7.62], [2.29, 8.83, 0.67], [10.8, 5.32, 5.79], [8.35, 2.39, 7.89], [0.56, 1.41, 2.25], [10.4, 11.05, 8.49]], "O": [[8.32, 4.43, 10.56], [2.17, 2.3, 6.44], [2.89, 9.76, 10.43], [9.16, 3.89, 7.73], [9.82, 5.95, 9.12], [5.75, 2.69, 10.92], [0.69, 4.48, 6.92], [3.73, 0.88, 9.2], [0.61, 6.58, 5.05], [6.64, 0.36, 9.95], [5.54, 3.49, 5.76], [10.11, 9.74, 7.41], [8.14, 2.94, 3.2], [5.12, 10.03, 8.26], [2.42, 6.32, 9.11], [1.84, 8.86, 4.45], [10.52, 5.62, 0.5], [3.03, 3.75, 4.28], [4.57, 0.45, 0.5], [7.55, 0.35, 3.61], [0.59, 9.22, 0.99], [1.0, 2.89, 1.41], [7.3, 5.81, 8.16], [9.86, 4.1, 4.96], [2.5, 7.61, 6.68], [4.47, 5.35, 10.52], [2.0, 1.03, 11.09], [7.64, 1.94, 6.35], [9.45, 6.19, 6.56], [3.29, 4.83, 6.84], [10.71, 3.51, 10.06], [3.16, 6.55, 4.41], [0.76, 0.86, 8.15], [7.09, 8.91, 9.67], [1.65, 0.29, 2.92], [10.15, 4.35, 2.45], [9.28, 1.29, 8.82], [8.17, 7.16, 0.55], [3.52, 9.23, 1.89], [7.04, 1.04, 1.38], [2.54, 7.13, 0.43], [6.04, 6.31, 5.7], [1.95, 4.67, 0.04], [8.84, 8.59, 5.28], [8.87, 9.87, 0.85], [5.11, 1.24, 6.99], [8.02, 8.9, 3.08], [10.53, 9.76, 3.52], [10.59, 10.26, 10.02], [2.92, 10.92, 6.96], [10.61, 1.97, 3.55], [5.41, 8.77, 3.73], [10.55, 0.62, 1.14], [6.65, 3.02, 8.32], [4.65, 4.97, 3.05], [5.12, 7.16, 1.65], [0.73, 0.18, 5.58], [7.1, 8.14, 6.89], [7.61, 10.56, 7.66], [5.59, 2.29, 3.24], [2.32, 3.39, 8.74], [4.93, 6.85, 8.05], [1.77, 5.39, 2.59], [6.64, 4.97, 1.23], [9.73, 7.1, 3.18], [6.3, 9.45, 1.31], [7.05, 6.29, 3.25]], "Si": [[3.29, 0.22, 10.61], [9.87, 4.86, 10.32], [7.06, 1.74, 2.97], [4.21, 0.18, 7.82], [2.98, 5.19, 3.57], [5.8, 5.85, 2.27], [2.92, 5.87, 10.58], [2.12, 3.73, 7.18], [9.49, 8.61, 3.75], [6.3, 6.75, 7.23], [5.98, 1.13, 0.1], [8.9, 5.47, 7.89], [1.62, 0.78, 6.73], [10.49, 10.25, 0.51], [9.7, 3.28, 3.58], [2.0, 7.46, 5.13], [6.12, 2.45, 6.79], [5.02, 8.71, 2.15], [6.63, 10.22, 8.87]], "Zr": [[6.29, 4.43, 10.34], [6.87, 7.84, 4.67], [8.78, 5.93, 1.88], [1.4, 2.8, 10.34]]}}, "density": {"method": "The volume that VASP's r²SCAN+rVV10 gave after the learned potential's quench.", "known_error": "It was 4% from the measured density (root mean square) in 45 oxide glasses and dense films.", "g_per_cm3": 3.11}, "thermal_conductivity": {"method": "Calculated by the harmonic theory of Allen and Feldman, in r²SCAN+rVV10 without spin, by our plane-wave PAW DFT code. That relaxed the cell's atoms again at its volume, to 0.003 eV/Å, and found its force constants by perturbation theory, at 500 eV and Γ. They were interpolated to 4×4×4 wavevectors, with the long-ranged forces of the Born charges. A mode's diffusivity sums its couplings to the others by the heat flux, and we gave that sum's delta function a Gaussian's standard deviation of 1.4 meV, which is four spacings of the lower half of the modes. The modes have Bose–Einstein statistics, and the structure is frozen at every temperature. Anharmonicity, the long free paths of sound waves, any electrons' heat and a film's interfaces are left out.", "known_error": "It usually reads low, and it failed its check on films. For about 55 bulk oxide glasses at room temperature, it gave a median 0.8 of the measured value, and 0.65 to 1.1 for eight in ten. About a quarter of those were measured as diffusivities, which we multiplied by our own heat capacities. For 19 oxide and nitride films the median was 0.8 too, but that range was 0.5 to 1.6, and it predicted the changes between one laboratory's films no better than assuming none. In–Zn and In–Ga–Zn oxides read 0.45 to 0.75, and no oxide of Hf or Zr could be checked. Other temperatures are nearly unchecked, and the cold values can be much lower still, as Si₃N₄'s was at 100 K.", "at_300_k_w_per_m_k": 0.783, "along_x_y_and_z_at_300_k_w_per_m_k": [0.839, 0.758, 0.752], "by_temperature_w_per_m_k": {"100 K": 0.413, "150 K": 0.56, "200 K": 0.659, "250 K": 0.73, "300 K": 0.783, "400 K": 0.856, "500 K": 0.902, "600 K": 0.932}}, "dielectric_response": {"method": "Perturbation theory in r²SCAN+rVV10 by our DFT code, on a shifted 2×2×2 mesh, with the ions' part from the harmonic modes at Γ. One soft mode can dominate that part in a cell.", "known_error": "These weren't themselves checked against measurements. In 356 oxide cells both constants were a median 2% above those of a method in VASP, whose static constant erred by about 25% against measured oxides. That one was 1.6 to 1.8 times too high for five of nine films with much La or Zr, and only 0.4 to 0.6 of the four highest measured constants, those of Nb₂O₅, SrTa₂O₆, LaLuO₃ and a bismuth borate.", "electronic_dielectric_constant": 2.64, "static_dielectric_constant": 6.25, "mean_born_charges_e": {"Al": 2.83, "Ge": 3.31, "O": -1.74, "Si": 3.27, "Zr": 4.42}}, "run_times": ["r²SCAN+rVV10 relaxation, perturbation theory with a field and Allen–Feldman sums in our DFT code (102 atoms): 492 s on 16 vCPUs (AMD EPYC)."]}